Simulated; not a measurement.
{"step": "SiHCl3* → SiHCl2* + Cl*", "covered_by": "PF3*, 6 in the cell, or 3.8 a nm²", "face": "PtSi(011)", "about": "Part of a network of reactions for the thermal atomic layer deposition of PtSi on itself. The slab was cut from the crystal at rev-vdW-DF2's lattice (a = 5.657, b = 3.626, c = 5.967 Å), and is 8.2 Å thick, with its lowest 50% of atoms held and Si outermost. In rev-vdW-DF2 it had the lowest surface energy of 37 endings of 9 low-index faces that aren't polar, each in its smallest cell, at chemical potentials midway between those of the film's equilibria with its two neighbouring solids. In rev-vdW-DF2's tests of this slab with Cl, CO and an adatom, a finer k-mesh than the energies' moved an energy of adsorption by up to 0.02 eV (1.4%), and more held layers by 0.11 eV (9.7%), where the percentages are of those energies' mean size.", "method": "Plane-wave PAW DFT in our DFT code. rev-vdW-DF2 made the structures and vibrations, from starts that learned potentials proposed, and r²SCAN+rVV10, optB88-vdW and RPBE are single points on those structures. optB88-vdW is close kin to rev-vdW-DF2, so their agreement shows little. RPBE has no dispersion, so it binds large fragments too weakly, to the slab and to each other. A star marks what is adsorbed. Energies are electronic, with no zero-point energy unless they say so. PET-MAD ran with D3 dispersion. The slab is Pt48Si48, with its lowest 48 atoms held, in a cell of 1.58 nm² by 27.5 Å, with a dipole correction. Its k-mesh is 2×2 shifted for structures and 2×2 shifted for energies, which are extrapolated from a Gaussian smearing of 0.2 eV. Each energy had a search for lower electronic states. rev-vdW-DF2's also tested for a magnet, and the other methods have spin only where it found one. In a bond or a structure the slab's atoms are marked (s) and the layer's (l), and z is from the slab's highest atom under the layer alone. Atoms count as bonded within 1.22 times the sum of their covalent radii plus 0.1 Å, and hollows of different stacking aren't told apart. Wavenumbers are with the slab held still, so by the reduced mass the stretch of a bond to one of its atoms is too low, by up to about half where that atom is much the lighter. The layer is held still too, so the stretch of a heavy atom's bond to one of its light atoms can be several times too low. The layer's copies are spectators, and whatever the equation names is added to them. Every structure has that same count, which stay whole on the slab but are arranged anew, and its energy is taken against the layer alone, as its own search arranged it, which needn't be the lowest way. What is added can squeeze the spectators into the rest of a small cell, which can cost more than on a wide face at this coverage. Only a metal atom that is added, bare or in a complex, may bond to spectators, and not if one of its ligands is their like. Any other bond to one counts as another species, and so as another step. Whether such a layer would form, or last at a process's temperature, isn't tested here. Each reactant and product is at its lowest found, in a cell of its own with the whole layer. But SiHCl3* was sought by landing the free molecule, so a lower form may lie behind a barrier. A path may pass through such a form, and the values still count from the given one.", "the_layer_alone_in_rev-vdW-DF2": {"copies_by_their_bonds": {"P to 2 Si": 2, "P to 1 Si": 2, "P to 1 Pt": 2}}, "search": "The learned potential PET-MAD began 18 scans and 40 guesses with the bonds half made, tried tops in 80 further arrangements of the spectators, and refined the lowest. DFT tried 2 of its lowest paths, and a lower one may exist. Moves between sites, of the spectators too, are taken to be faster than the step.", "known_errors": ["Against 15 barriers of small molecules on Ru, Rh, Ir and NiAl, derived from measurements (three are those of functionals that match molecular beams, one of them RPBE), the mean absolute error was 0.41 eV (46% of the mean size) in rev-vdW-DF2, 0.50 (55%) in r²SCAN+rVV10, 0.35 (39%) in optB88-vdW and 0.16 (18%) in RPBE. On average rev-vdW-DF2 put the 7 from the gas 0.56 eV (77%) too low, the 5 splittings on the surface 0.29 eV (31%) too low and the 3 recombinations 0.28 eV (22%) too high. In rev-vdW-DF2, 29 differences between them of over 0.2 eV (0.87 on average) were 58% off, and 86% had the right sign. So rev-vdW-DF2 missed our pass mark (0.2 eV and 25%, with differences under 50% off and 85% right in sign). RPBE met it. Trends between faces are barely tested. No measured case had a halogen, a precursor or a large ligand, or was on Mo or a silicide.", "That check is of clean faces. Among spectators only two values were checked, water's binding among O on Ru and CO's barrier to burning among O on Rh (with 0.44 of a layer, against the measured 0.5), and the mean absolute error was 0.18 eV (20% of the mean size) in rev-vdW-DF2, 0.33 (37%) in r²SCAN+rVV10, 0.18 (21%) in optB88-vdW and 0.27 (30%) in RPBE. These are too few for a pass.", "A lower arrangement may exist. A fragment that is no step's reactant has seldom had such a start.", "Of 161 random states and tops on covered faces, a search twice as long from another seed found one lower by over 0.1 eV for 29 (18%), by 1.12 eV at most, and only a higher one for 25. It found one for 1 of the 2 that had none.", "In 14 random cases with no spin in the narrower cells, VASP's r²SCAN+rVV10 gave the saddles' heights over their two ends within 0.008 eV of this program's on average (1.0% of their mean size), and 0.04 eV at worst."], "outcome": "The top is a saddle that was converged on DFT's forces, with a negative curvature along its mode. DFT relaxations from its two sides gave the structures before and after it. Those could stop at 0.05 eV/Å, so either may be a shelf and no true minimum. The saddle's mode hardly changes the reacting Si–Cl distance, so it's mainly another motion, such as a turn, a slide or an approach to the slab.", "top_above_the_reactants_eV": {"covered": {"rev-vdW-DF2": 0.82, "r²SCAN+rVV10": 0.68, "optB88-vdW": 0.83, "RPBE": 1.12, "range": "0.44 eV, 51% of their mean size (0.15 eV without RPBE)"}, "clean": {"rev-vdW-DF2": 0.47, "r²SCAN+rVV10": 0.49, "optB88-vdW": 0.49, "RPBE": 0.69}}, "top_above_the_free_molecule_eV": {"covered": {"r²SCAN+rVV10": 0.21, "optB88-vdW": 0.16, "RPBE": 1.81, "signs": "agree"}, "clean": {"rev-vdW-DF2": 0.1, "r²SCAN+rVV10": 0.07, "optB88-vdW": 0.0, "RPBE": 0.92}}, "rise_of_the_top_from_the_clean_face_eV": {"r²SCAN+rVV10": 0.14, "optB88-vdW": 0.16, "RPBE": 0.89, "signs": "agree"}, "rates": {"about": "By transition-state theory, at kT/h over the highest in free energy of the top and the two sides, with no tunnelling, diffusion or count of equivalent paths. Where two fragments meet, a constant is per site, and is to be multiplied by both coverages. The adsorbate's atoms vibrate harmonically on a rigid slab, with imaginary modes and those under 50 cm⁻¹ raised to that, which understates the entropy of what is loosely bound. They leave out the layer's own vibrations and the entropy of its arrangements. The products apart have no energy here, so no rise to them is counted.", "°C": [200, 300, 400], "forward": {"rev-vdW-DF2_zero_point_change_to_the_top_eV": -0.02, "rev-vdW-DF2_prefactor_over_the_top_at_300_°C_per_s": "1.1e+12", "log10_rate_constant_per_s": {"rev-vdW-DF2": [3.5, 5.0, 6.1], "r²SCAN+rVV10": [5.0, 6.2, 7.1], "optB88-vdW": [3.4, 4.9, 6.0], "RPBE": [0.3, 2.3, 3.8], "range": [4.7, 3.9, 3.3], "range_without_RPBE": [1.6, 1.3, 1.1]}}, "from_the_gas": {"about": "Of an ideal gas that is trapped at every collision, and then either leaves or takes this step, on 15 sites a nm². It assumes a free way to where the path begins, which may be a ready hole in the layer, so the real chance may be orders of magnitude lower.", "collisions_per_site_and_s_at_10_Pa": [6900.0, 6300.0, 5800.0], "log10_chance_per_collision_if_the_way_in_is_free": {"rev-vdW-DF2": [-8.4, -7.5, -6.9], "r²SCAN+rVV10": [-6.7, -6.1, -5.7], "optB88-vdW": [-6.2, -5.7, -5.3], "RPBE": [-23.8, -20.2, -17.7], "range": [17.6, 14.5, 12.4], "range_without_RPBE": [2.2, 1.8, 1.6]}}}, "in_rev-vdW-DF2": {"apart": {"SiHCl3*": "it lies clear of the slab"}, "along_the_path": {"before": {"eV_against_the_top_on_the_structures_mesh": -0.51, "parting_Si2–Cl5_Å": 2.04, "bonded": "it lies clear of the slab"}, "top": {"eV_against_the_top_on_the_structures_mesh": 0.0, "parting_Si2–Cl5_Å": 2.11, "bonded": "Si to 1 Si"}, "after": {"eV_against_the_top_on_the_structures_mesh": -0.48, "parting_Si2–Cl5_Å": 3.24, "bonded": "Si to 1 Si; Cl to 1 Pt"}}, "at_the_top": {"bonds_to_the_slab_Å": {"Si2–Si(s)": [2.76]}, "own_bonds_Å": {"Cl1–Si2": 2.1, "Si2–H3": 1.48, "Si2–Cl4": 2.12, "Si2–Cl5": 2.11}, "bader_charge_e": -0.23, "bader_charges_e": {"Cl1": -0.72, "Si2": 2.55, "H3": -0.62, "Cl4": -0.71, "Cl5": -0.72}, "work_function_eV": {"the_layer_alone": 5.01, "with_it": 5.21}, "wavenumbers_cm-1": "104i 52 55 68 79 93 132 144 147 361 493 504 818 888 2167", "to_the_nearest_spectators_Å": ["Cl5–F(l) 3.11", "Cl4–F(l) 3.14", "Cl1–F(l) 3.18"], "structure_Å": "Cl1 0.00 0.00 2.75; Si2 -1.77 -1.13 2.79; H3 -2.01 -1.10 4.25; Cl4 -1.40 -3.21 2.68; Cl5 -3.54 -0.12 2.26; Si(s) -1.52 -1.36 0.05; F(l) -6.06 -1.84 2.83; F(l) -4.34 -4.32 2.54; F(l) 3.10 0.37 2.16"}}, "notes": ["On the clean face, the saddle's mode hardly changes the reacting Si–Cl distance, so it's mainly another motion, such as a turn, a slide or an approach to the slab.", "In RPBE the reactant lies above the free molecule at this structure, so barriers and rates from that state mean little there."], "run_times": ["a search for a fragment's layers with the learned potential PET-MAD (144 atoms): 4,446 s on 16 vCPUs (AMD EPYC).", "anneals by molecular dynamics, and relaxations with a learned potential, and not DFT (120 atoms): 120 s on one shared H100.", "relaxations with a learned potential, and not DFT (120 atoms): 2 s on one shared H100.", "rev-vdW-DF2 relaxation of a slab in our DFT code, 5 runs (120 atoms): 235 to 412 s each on 16 vCPUs (AMD EPYC).", "rev-vdW-DF2 single point on a slab in our DFT code, with a search for lower electronic states, 4 runs (120 to 125 atoms): 42 to 840 s each on 16 vCPUs (AMD EPYC, Intel Xeon).", "a search for a fragment's poses with the learned potential PET-MAD (101 atoms): 455 s on 16 vCPUs (AMD EPYC).", "a search for a step's saddles with the learned potential PET-MAD, 2 runs (101 to 125 atoms): 1,702 to 2,919 s each on 16 vCPUs (AMD EPYC, Intel Xeon).", "a search for a fragment's poses among spectators with the learned potential PET-MAD (125 atoms): 759 s on 16 vCPUs (AMD EPYC).", "rev-vdW-DF2 search for a saddle and its ends in our DFT code, with the learned potential PET-MAD choosing the steps (125 atoms): 1,416 s on 16 vCPUs (Intel Xeon).", "r²SCAN+rVV10 single point on a slab in our DFT code, with a search for lower electronic states, 2 runs (120 to 125 atoms): 328 to 362 s each on 16 vCPUs (AMD EPYC, Intel Xeon).", "optB88-vdW single point on a slab in our DFT code, with a search for lower electronic states, 2 runs (120 to 125 atoms): 51 to 180 s each on 16 vCPUs (AMD EPYC, Intel Xeon).", "RPBE single point on a slab in our DFT code, with a search for lower electronic states, 2 runs (120 to 125 atoms): 37 to 96 s each on 16 vCPUs (AMD EPYC, Intel Xeon).", "rev-vdW-DF2 force constants of an adsorbate by finite differences in our DFT code (125 atoms): 1,104 s on 16 vCPUs (Intel Xeon)."]}